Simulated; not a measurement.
{"formula": "Zn3In2O6", "space_group": "P2_1/m", "property": "relaxed structure and formation energy", "method": {"name": "r²SCAN", "program": "dft", "known_error": "On oxides and halides in our tests, it missed measured formation enthalpies by 0.07 eV per atom and volumes by 1% on average. Its competing phases and elements may have used any of our builds. Put on one zero, their energies agreed within 0.13 meV per atom in nine of ten, but about one magnetic run in fifty ended in another state."}, "notes": ["A learned potential took the relaxation's first steps, and DFT finished it. No distortion of lower symmetry was looked for, except any that an order of spins or orbitals brings, so the crystal may be unstable against one.", "The hull is built from a list of measured and predicted phases of these elements, in the same method. Most of those were relaxed by a learned potential and then loosely by DFT, which in a few left the potential's cell as it was.", "A label such as Zn1 counts that element's sites, in the structure's order.", "The formation energy is relative to hcp Zn, tetragonal In and O₂ molecules.", "The relaxed crystal is itself among the listed phases, one from the Materials Project.", "The gap of an oxide of Zn, Cd, In or tetravalent Sn in r²SCAN is often half the real one."], "structure": {"cell": {"a": 5.84, "b": 6.751, "c": 14.114, "beta": 97.89}, "sites": [["Zn", "2e", 0.2312, 0.25, 0.2131], ["Zn", "2e", 0.3548, 0.25, 0.5907], ["Zn", "4f", 0.1343, 0.0009, 0.4097], ["Zn", "4f", 0.2599, 0.5036, 0.7862], ["In", "2a", 0, 0, 0], ["In", "2e", 0.4984, 0.25, 0.9985], ["In", "2e", 0.6306, 0.25, 0.4019], ["In", "2e", 0.7533, 0.25, 0.7665], ["O", "2e", 0.1879, 0.25, 0.0725], ["O", "2e", 0.3001, 0.25, 0.4283], ["O", "2e", 0.3918, 0.25, 0.7465], ["O", "2e", 0.5768, 0.25, 0.2491], ["O", "2e", 0.6956, 0.25, 0.5986], ["O", "2e", 0.8061, 0.25, 0.9201], ["O", "4f", 0.0763, 0.0139, 0.2552], ["O", "4f", 0.1881, 0.0031, 0.5725], ["O", "4f", 0.308, 0.5031, 0.9268]], "relaxed_in": "r²SCAN", "before_relaxation": {"source": "a calculated one from the Alexandria database", "space_group": "P2_1/m", "cell": {"a": 5.905, "b": 6.825, "c": 14.492, "beta": 97.77}, "sites": [["Zn", "2e", 0.2279, 0.25, 0.2104], ["Zn", "2e", 0.3572, 0.25, 0.5904], ["Zn", "4f", 0.1351, 0.0005, 0.4096], ["Zn", "4f", 0.2604, 0.5018, 0.7889], ["In", "2a", 0, 0, 0], ["In", "2e", 0.4989, 0.25, 0.9981], ["In", "2e", 0.6296, 0.25, 0.3958], ["In", "2e", 0.7543, 0.25, 0.7674], ["O", "2e", 0.1876, 0.25, 0.0716], ["O", "2e", 0.3044, 0.25, 0.4295], ["O", "2e", 0.3918, 0.25, 0.7471], ["O", "2e", 0.5755, 0.25, 0.2464], ["O", "2e", 0.6985, 0.25, 0.6044], ["O", "2e", 0.8061, 0.25, 0.92], ["O", "4f", 0.0749, 0.0148, 0.2546], ["O", "4f", 0.1887, 0.0014, 0.5712], ["O", "4f", 0.3083, 0.5032, 0.9277]]}}, "values": {"formation_energy_eV_per_atom": -1.694, "energy_above_hull_meV_per_atom": 40, "cohesive_energy_eV_per_atom": 4.08, "band_gap_eV": 1.21, "gap_is_direct": true, "least_direct_gap_eV": 1.21, "density_g_per_cm3": 6.29, "volume_Å3_per_atom": 12.53, "magnetic_order": "none", "dimensions_of_bonding": 3, "is_polar": false, "nearest_neighbours_Å": {"Zn–O": 1.93, "In–O": 2.02}, "neighbours": {"Zn1 and Zn4": "4 O at 1.96 to 2.01 Å [ZnO₄ tetrahedron, angles 104 to 115°]", "Zn2 and Zn3": "5 O at 1.93 to 2.28 Å [ZnO₅ trigonal bipyramid]", "In1 and In2": "6 O at 2.19 to 2.25 Å [InO₆ octahedron, angles 80 to 101°]", "In3": "5 O (3 at 2.02, 1 at 2.14 and 1 at 2.75 Å)", "In4": "5 O at 2.08 to 2.35 Å [InO₅ trigonal bipyramid]", "O1 and O9": "1 Zn at 1.96 to 1.97 Å and 3 In at 2.19 to 2.21 Å", "O2 and O8": "3 Zn (2 at 1.93 to 1.94 and 1 at 2.27 to 2.28 Å) and 1 In at 2.02 Å", "O3 and O7": "3 Zn at 1.96 to 2.18 Å and 1 In at 2.08 to 2.09 Å", "O4": "3 Zn at 2.01 Å and 1 In at 2.14 Å", "O5": "3 Zn (2 at 1.97 and 1 at 1.98 Å) and 2 In at 2.35 and 2.75 Å", "O6": "4 In (1 at 2.15, 1 at 2.24 and 2 at 2.25 Å)"}, "shortest_distances_of_other_pairs_Å": {"Zn–In": 3.15, "Zn–Zn": 3.17, "In–In": 3.37}, "lowest_mixture_of_other_formulas": [{"formula": "ZnO", "space_group": "P6_3mc", "share_of_atoms": 0.545, "formation_energy_eV_per_atom": -1.636, "structure_is_from": "the Materials Project"}, {"formula": "In2O3", "space_group": "Ia-3", "share_of_atoms": 0.455, "formation_energy_eV_per_atom": -1.851, "structure_is_from": "the Materials Project"}], "energy_above_that_mixture_meV_per_atom": 40}, "measured": ["Measured on In2O3(ZnO)3 (lamellar, wurtzite-type ZnO slabs interspersed with InO3 lamella, R-3m): band gap 2.6 eV."], "notes_on_the_results": {"notes": ["Through their 4 O, Zn1 and Zn4 each share corners with 6 Zn (Zn–O–Zn 107 to 119°) and 6 In. Through their 5 O, Zn2 and Zn3 each share edges with 2 Zn and 2 In, and corners with 6 Zn (Zn–O–Zn 107 to 120°) and 2 In. Through its 5 to 6 O, each In shares edges with 0 to 3 Zn and 0 to 6 In, and corners with 4 to 9 Zn and 1 to 4 In (In–O–In 119 to 180°).", "Another structure of this formula, one from the Materials Project in space group P1, lies 1 meV per atom above the crystal, which counts as a tie, and has nearly the same volume.", "No moments survive from a start with parallel spins.", "The band gap is direct, at Γ. The valence bands are as high at the zone-boundary point k = (0, 0, 0.5), to within 0.01 eV. Here k is in the reciprocal axes of the conventional cell."]}, "run_times": {"relaxation_and_ground_state": ["The learned potential PET-MAD, first guess at the structure, which DFT may not use (44 atoms): 22 s on 4 vCPUs (AMD EPYC).", "r²SCAN single point, 2 runs (44 atoms): 21 s (24 k-points, spin-polarised) and 22 s (72 k-points) on 16 vCPUs (AMD EPYC).", "r²SCAN relaxation (44 atoms, 24 k-points, 5 steps): 20 s on 16 vCPUs (AMD EPYC).", "r²SCAN single point with band energies, 2 runs (44 atoms, 24 k-points): 14 s (bands at 11 k-points) and 30 s (bands at 55 k-points) on 16 vCPUs (AMD EPYC).", "Together these used 30 vCPU-minutes."]}}